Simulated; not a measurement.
{"formula": "La4RuZn3", "space_group": "I4/mmm", "property": "relaxed structure and formation energy", "method": {"name": "r²SCAN", "program": "dft", "known_error": "On alloys and other crystals with few anions or none in our tests, it missed measured formation enthalpies by 0.05 eV per atom and volumes by 1.5% on average. Its competing phases and elements may have used any of our builds. Put on one zero, their energies agreed within 0.13 meV per atom in nine of ten, but about one magnetic run in fifty ended in another state."}, "notes": ["A learned potential took the relaxation's first steps, and DFT finished it. No distortion of lower symmetry was looked for, except any that an order of spins or orbitals brings, so the crystal may be unstable against one.", "The hull is built from a list of measured and predicted phases of these elements, in the same method. Most of those were relaxed by a learned potential and then loosely by DFT, which in a few left the potential's cell as it was.", "In our tests the cohesive energies of 22 transition metals missed by 0.4 eV per atom on average, and a compound carries its elements' errors in proportion.", "The states at the Fermi level are averaged over about 0.1 eV.", "A label such as Zn1 counts that element's sites, in the structure's order.", "The formation energy is relative to double hcp La, hcp Ru and hcp Zn.", "Our list of phases has no other structure of this formula, so none was compared."], "structure": {"cell": {"a": 5.213, "c": 14.895}, "sites": [["La", "8g", 0, 0.5, 0.1192], ["Ru", "2a", 0, 0, 0], ["Zn", "2b", 0, 0, 0.5], ["Zn", "4e", 0, 0, 0.2544]], "relaxed_in": "r²SCAN", "before_relaxation": {"source": "a calculated one from the Alexandria database", "space_group": "I4/mmm", "cell": {"a": 5.222, "c": 14.954}, "sites": [["La", "8g", 0, 0.5, 0.119], ["Ru", "2a", 0, 0, 0], ["Zn", "2b", 0, 0, 0.5], ["Zn", "4e", 0, 0, 0.2531]]}}, "values": {"formation_energy_eV_per_atom": -0.293, "energy_above_hull_meV_per_atom": 63, "cohesive_energy_eV_per_atom": 3.6, "band_gap_eV": 0.0, "states_at_fermi_level_per_eV_per_atom": 0.62, "unenhanced_sommerfeld_coefficient_mJ_per_K2_per_mol_of_atoms": 1.45, "density_g_per_cm3": 7.0, "volume_Å3_per_atom": 25.3, "magnetic_order": "none", "dimensions_of_bonding": 3, "is_polar": false, "nearest_neighbours_Å": {"La–Ru": 3.15, "La–Zn": 3.15}, "neighbours": {"La": "2 Ru at 3.15 Å, 6 Zn (2 at 3.15, 2 at 3.22 and 2 at 3.29 Å) and 6 La (1 at 3.55, 4 at 3.69 and 1 at 3.90 Å)", "Ru": "8 La at 3.15 Å [cube]", "Zn1": "8 La at 3.15 Å [cube]", "Zn2": "8 La (4 at 3.22 and 4 at 3.29 Å)"}, "shortest_distances_of_other_pairs_Å": {"Zn–Zn": 3.66, "Ru–Zn": 3.69}, "lowest_mixture_of_other_formulas": [{"formula": "LaZn2", "space_group": "Imma", "share_of_atoms": 0.492, "formation_energy_eV_per_atom": -0.4, "structure_is_from": "the Materials Project"}, {"formula": "La4Ru", "space_group": "I4_1/amd", "share_of_atoms": 0.273, "formation_energy_eV_per_atom": -0.244, "structure_is_from": "Alexandria"}, {"formula": "La5Ru3Zn2", "space_group": "I2_13", "share_of_atoms": 0.234, "formation_energy_eV_per_atom": -0.392, "structure_is_by_analogy": true}], "energy_above_that_mixture_meV_per_atom": 63}, "notes_on_the_results": {"notes": ["No lower state came from starting with parallel or opposed spins."]}, "run_times": {"relaxation_and_ground_state": ["The learned potential PET-MAD, first guess at the structure, which DFT may not use (8 atoms): 9 s on 4 vCPUs (Intel Xeon).", "r²SCAN single point, 12 runs: from 4 s (8 atoms, 147 k-points, light settings) to 22 s (8 atoms, 147 k-points, spin-polarised, light settings) on 4 vCPUs, summing to 2.9 min.", "r²SCAN relaxation (8 atoms, 200 k-points, 5 steps): 19 s on 4 vCPUs (AMD EPYC).", "r²SCAN single point with band energies (8 atoms, 243 k-points, bands at 111 k-points): 15 s on 4 vCPUs (AMD EPYC).", "Together these used 14 vCPU-minutes."]}}